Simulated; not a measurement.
{"formula": "Cu3B7O13Cl", "space_group": "F-43c", "property": "effective masses", "method": {"name": "r²SCAN without spin–orbit coupling or phonons, as the bare bands' conductivity masses, averaged over each edge's carriers at 300 K", "program": "The DFT code and BoltzTraP2 26.3.1"}, "notes": ["The distance to the next band is the least at one k-point, among the states within 0.1 eV of the edge.", "The masses are averaged over magnetic domains.", "The moments are held in their order, which a real crystal may have lost at 300 K. Another order, even of nearly the same energy, can halve or double a heavy mass.", "Values are capped at 50 mₑ. A heavier mass is only rough, and the interpolation's noise can make it far too light.", "The remaining notes are on the crystal's structure and ground state.", "r²SCAN can choose the wrong magnetic order, or give one to a crystal that really has none."], "caution": "Some of these results are doubtful; see the notes after them.", "structure": {"cell": {"a": 11.924}, "sites": [["Cu", "24c", 0, 0.25, 0.25], ["B", "24d", 0.25, 0, 0], ["B", "32e", 0.0812, 0.0812, 0.0812], ["O", "8a", 0, 0, 0], ["O", "96h", 0.0172, 0.0995, 0.1804], ["Cl", "8b", 0.25, 0.25, 0.25]], "relaxed_in": "r²SCAN", "starting_structure": "a calculated one from the Materials Cloud three-dimensional crystals database, as copied in the data set Massive Atomic Diversity"}, "values": {"electron_mass_mₑ": "over 50", "electron_density_of_states_mass_mₑ": 31, "effective_density_of_conduction_states_at_300_K_per_cm3": 4.3e+21, "conduction_bottom_at": "X", "distance_to_the_next_conduction_band_of_its_spin_eV": 0.0, "hole_mass_mₑ": 2.5, "hole_density_of_states_mass_mₑ": 12, "effective_density_of_valence_states_at_300_K_per_cm3": 1.1e+21, "valence_top_at": "Γ", "distance_to_the_next_valence_band_of_its_spin_eV": 0.0}, "ground_state": {"method": "r²SCAN", "program": "dft", "energy_above_hull_meV_per_atom": 0, "magnetic_order": "antiferromagnetic"}, "notes_on_the_results": {"notes": ["Electrons, whose edge lies at X: 82 mₑ in all directions. Their density-of-states mass, with all bands and valleys, is 31.0 mₑ. At the edge's own wavevector, the next band of its spin lies 0.05 eV higher. Among the states within 0.1 eV of the edge, that vertical distance falls to zero.", "Three bands of one spin meet at the valence top, to within 5 meV.", "The gap of these bands, 1.22 eV, is well under HSE06's, 3.55, but HSE06 can overstate the gaps of such compounds, so either may be the nearer.", "The remaining notes are on the crystal's structure and ground state.", "Without a U, the gap in r²SCAN of a compound with moments on an open d shell can be several times too narrow."], "on_the_method": {"known_error": "We have no test on magnets or on bands as narrow as its electrons', whose masses depend strongly on the functional, and whose real carriers often hop as small polarons."}}, "run_times": {"this_property": ["r²SCAN single point with band energies, 8 runs (48 atoms, 5×5×5 k-mesh, spin-polarised): from 59 s (bands at 23 k-points) to 4.2 min (bands at 257 k-points) on 16 vCPUs (AMD EPYC), summing to 23 min.", "BoltzTraP2, band interpolation and Boltzmann transport (48 atoms, 12 bands, 696 irreducible k-points): 17 s on 4 vCPUs (Intel Xeon).", "Together these used 6.3 vCPU-hours."]}}